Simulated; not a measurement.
{"formula": "BiCu3S3", "space_group": "P2_12_12_1", "property": "the optical frequencies, with the atoms that move in each", "method": {"name": "lattice dynamics at Γ, starting from the crystal as relaxed in r²SCAN0", "program": "our DFT code", "run_in": "r²SCAN0", "as_run": ["Our DFT code calculated the vibrations at Γ by perturbation theory in r²SCAN0, for the relaxed crystal. The force constants come from a coarser k-mesh than usual, and are corrected by the change that r²SCAN shows between the two."], "in_general": "The harmonic frequencies at the zone centre of the primitive cell are calculated in the ground state's own method and magnetic order, for a metal or an insulator. They leave out the longitudinal shift, anharmonicity and the rest of the zone, so they can't show that a crystal is stable. Against 15 or more crystals' measurements, r²SCAN's and HSE06's highest frequency was typically 2 or 3% off, more if soft. Our DFT code gives the force constants, or VASP the forces on displaced atoms, from which our own scripts take them. The scripts impose the crystal's symmetry and the acoustic sum rule, and find the modes."}, "notes": ["Our DFT code calculated the vibrations at Γ by perturbation theory in r²SCAN0, for the relaxed crystal. The force constants come from a coarser k-mesh than usual, and are corrected by the change that r²SCAN shows between the two."], "values": {"lowest_optical_vibration_at_Γ_in_cm⁻¹": 25, "highest_vibration_at_Γ_without_the_longitudinal_shift_in_cm⁻¹": 349}, "structure": {"cell": {"a": 6.741, "b": 7.853, "c": 10.364}, "sites": [["Bi", "4a", 0.1266, 0.2056, 0.2602], ["Cu", "4a", 0.0248, 0.5615, 0.5407], ["Cu", "4a", 0.0765, 0.1867, 0.5985], ["Cu", "4a", 0.143, 0.3544, 0.9064], ["S", "4a", 0.0822, 0.8141, 0.429], ["S", "4a", 0.0929, 0.8287, 0.0622], ["S", "4a", 0.112, 0.5559, 0.7519]], "relaxed_in": "r²SCAN0", "starting_structure": "a measured one from the Crystallography Open Database"}, "notes_on_the_results": {"notes": ["Optical vibrations at Γ in cm⁻¹, each with the element that has the largest share of its kinetic energy: 25 (46% Bi), 32 (70% Cu), 34 (80% Cu), 40 (89% Cu), 43 (77% Cu), 49 (66% Bi), 50 (55% Bi), 51 (67% Cu), 52 (52% Cu), 53 (71% Bi), 54 (53% Bi), 56 (70% Cu), 61 (68% Cu), 62 (63% Cu), 62 (72% Cu), 62 (51% Cu), 62 (57% Cu), 65 (60% Cu), 67 (70% Cu), 70 (68% Bi), 73 (65% Cu), 75 (79% Cu), 75 (55% Cu), 77 (55% Cu), 78 (47% Bi), 79 (72% Cu), 88 (83% Cu), 88 (53% Cu), 89 (67% Cu), 91 (80% Cu), 99 (85% Cu), 102 (84% Cu), 105 (95% Cu), 106 (81% Cu), 108 (88% Cu), 121 (83% Cu), 124 (92% Cu), 127 (66% Cu), 128 (67% Cu), 129 (86% Cu), 143 (88% Cu), 146 (83% Cu), 154 (84% Cu), 155 (84% Cu), 158 (86% Cu), 219 (71% S), 225 (75% S), 233 (75% S), 236 (72% S), 239 (73% S), 240 (83% S), 242 (80% S), 244 (75% S), 247 (77% S), 249 (74% S), 254 (82% S), 258 (81% S), 269 (82% S), 272 (85% S), 274 (82% S), 286 (88% S), 288 (85% S), 288 (86% S), 289 (89% S), 296 (89% S), 296 (87% S), 304 (88% S), 306 (94% S), 306 (87% S), 311 (91% S), 316 (88% S), 317 (87% S), 320 (88% S), 321 (94% S), 323 (93% S), 333 (92% S), 339 (85% S), 343 (87% S), 343 (88% S), 344 (89% S), 349 (92% S). In a polar crystal these are the transverse frequencies.", "Each element's frequency in cm⁻¹, if one of its atoms moved in every primitive cell, all in step, with the other atoms held, as a root mean square over sites and directions: Bi 109, Cu 132 and S 270. The root mean square of all the frequencies at Γ, with the three acoustic ones as zero, is 201 cm⁻¹."]}, "run_times": {"this_calculation": ["Our DFT code, r²SCAN0 DFPT Γ-point phonons with their ground state (28 atoms, 8 k-points): 54 min on 32 vCPUs (AMD EPYC).", "Our DFT code, r²SCAN DFPT Γ-point phonons with their ground state, 2 runs (28 atoms): 52 s (8 k-points) and 5.5 min (54 k-points) on 16 vCPUs.", "Together these used 30 vCPU-hours."]}}